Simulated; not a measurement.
{"formula": "Ba3Pt2Ga2", "space_group": "Immm", "property": "plasma frequency and Fermi velocity", "method": {"name": "r²SCAN", "program": "The DFT code and BoltzTraP2 26.3.1", "known_error": "In our tests on 28 metals, its plasma frequencies missed the measured ones by 13% in the median and were mostly too high, most of all in the magnets Fe and FeSn, at 1.7 and 2.6 times the measured."}, "notes": ["BoltzTraP2 interpolated the bands from 1163 irreducible k-points. The sums over the Fermi surface are at 300 K, without spin–orbit coupling. The plasma frequency is Drude's, unscreened. All electrons are taken to have one mean free path λ, which isn't calculated. Correlations that make electrons heavier are left out."], "structure": {"cell": {"a": 4.524, "b": 4.982, "c": 18.273}, "sites": [["Ba", "2a", 0, 0, 0], ["Ba", "4j", 0.5, 0, 0.1902], ["Pt", "4j", 0.5, 0, 0.367], ["Ga", "4i", 0, 0, 0.4301]], "relaxed_in": "r²SCAN", "starting_structure": "a calculated one from the Alexandria database"}, "values": {"plasma_frequency_eV": 2.83, "rms_fermi_velocity_1e5_m_per_s": 4.03, "resistivity_times_mean_free_path_1e-16_ohm_m2": 29.3, "lowest_plasma_frequency_eV": 1.82, "highest_plasma_frequency_eV": 4.02, "resistivity_times_mean_free_path_along_best_axis_1e-16_ohm_m2": 16.6, "resistivity_times_mean_free_path_along_worst_axis_1e-16_ohm_m2": 50.9}, "ground_state": {"method": "r²SCAN", "program": "dft", "energy_above_hull_meV_per_atom": 70, "magnetic_order": "none"}, "notes_on_the_results": {"notes": ["The plasma frequency is 4.02 eV along a, 2.14 along c and 1.82 along b, with a root mean square of 2.83. On their own k-mesh, these sums have 0.56 states per eV and atom at the Fermi level.", "The resistivity times λ is 16.6 × 10⁻¹⁶ Ω m² along a, 44.9 along c and 50.9 along b, with a harmonic mean of 29.3."]}, "run_times": {"this_property": ["r²SCAN single point with band energies (7 atoms, 243 k-points, bands at 73 k-points): 12 s on 4 vCPUs (AMD EPYC).", "r²SCAN single point with band energies, 6 runs (7 atoms, 243 k-points): from 9 s (bands at 192 k-points) to 25 s (bands at 1,163 k-points) on 16 vCPUs (AMD EPYC), summing to 86 s.", "BoltzTraP2, band interpolation and Boltzmann transport, 4 runs (7 atoms, 5 bands): from 3 s (73 irreducible k-points) to 7 s (1,163 irreducible k-points) on 4 vCPUs (AMD EPYC), summing to 18 s.", "Together these used 25 vCPU-minutes."]}}